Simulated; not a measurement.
{"formula": "Ga3AlP4", "space_group": "P-43m", "property": "a dopant's or impurity's charge states, levels and formation energy", "of": {"defect": "Sc on Ga's site"}, "series": ["Guests on Ga's site in Ga3AlP4 (P-43m)", "Sc on Ga's site in different crystals"], "results": {"r²SCAN": {"method": {"name": "r²SCAN supercell at one k-point, searched from several starting structures in PBEsol, corrected for its size, and set against HSE06's band edges, with the energies of the states that are stable or nearly so from a larger supercell of 96 atoms", "program": "VASP 6.6.1 for the supercells and the alignment of the band edges, and our DFT code for the host's permittivities, gap in HSE06 and competing phases, with our own scripts for the search, the relaxations and the size correction", "known_error": "As it's run here, against 16 measured levels of s and p elements on a site (12 in Si or Ge), this method was 0.09 eV off on average, or 7% of the gap (34% at worst), where guessing mid-gap is 31% off. That passed our mark. It gave no value for 2 more. The tests of the method as it's run here weren't blind: the calculation, and our rules for which values count, were refined after results on those cases had been seen, though nothing was fitted to them. Formation energies were checked only for 8 interstitial 3d metals in Si, and were 0.43 eV (16%) from measured ones on average, and mostly too low.", "formation_energies": "They are VASP's, all lowered by 0.02 eV, which is our DFT code's difference from it on single points at a charge of 0, each with its own elements. That is because VASP's PAW files here are lighter."}, "values": {"host_band_gap_in_HSE06_eV": 2.29, "stable_charges": [0], "transition_levels": [], "formation_energy_with_fermi_level_at_valence_band_top_eV": {"0": 1.77, "-1": 4.25, "-2": 7.01}, "formation_energy_with_fermi_level_in_mid_gap_eV": 1.77, "growth_for_these_energies": {"favours_the_defect": "most", "chemical_potentials_from_elements_at_0_K_eV": {"Sc": -2.35, "Ga": 0.0}, "in_equilibrium_with": ["solid GaP from the Materials Project", "solid ScP from the Materials Project"]}}, "bader_charges": {"method": "Bader's partition of r²SCAN's density in our DFT code, on VASP's structures and spins, in units of e. They are usually much smaller than formal charges.", "by_the_cell's_charge": {"0": {"guest": 1.73, "atom_that_it_replaces": 0.92, "nearest_neighbours": [{"element": "P", "count": 4, "mean_charge": -1.46, "in_the_perfect_crystal": -1.24}]}}}, "second_code": {"method": "Our DFT code repeated the stable states in r²SCAN as single points on VASP's structures and spins, with its own PAW files and its own energies of the elements. It then searched each for a lower electronic state, with the spin free and the atoms held. The structures, the band edges, any change in a larger supercell and any hydrogen-like estimate are taken from the first calculation, so those aren't checked.", "formation_energy_from_the_elements_in_mid_gap": {"VASP_eV": -0.55, "dft_eV": -0.57, "difference_as_percent": -3.8}, "search_by_charge": {"0": "It found no state more than 0.05 eV lower."}}}, "HSE06": {"method": {"name": "HSE06 supercell at one k-point, with the atoms relaxed from where r²SCAN left them after a search in PBEsol, and corrected for its size, with r²SCAN's changes of energy in a larger supercell of 96 atoms", "program": "Our DFT code, after the semilocal runs in VASP 6.6.1, with our own scripts for the search, the relaxations and the size correction", "known_error": "As it's run here, against 18 measured levels of s and p elements on a site (13 in Si or Ge), this method was 0.08 eV off on average, or 9% of the gap (36% at worst), and mostly too high, where guessing mid-gap is 32% off. That passed our mark. The tests of the method as it's run here weren't blind: the calculation, and our rules for which values count, were refined after results on those cases had been seen, though nothing was fitted to them."}, "values": {"host_band_gap_eV": 2.29, "stable_charges": [0], "transition_levels": []}}, "DD-RSH-CAM": {"method": {"name": "DD-RSH-CAM supercell at one k-point, with the atoms relaxed from where r²SCAN left them after a search in PBEsol, and corrected for its size, with r²SCAN's changes of energy in a larger supercell of 96 atoms", "program": "Our DFT code, after the semilocal runs in VASP 6.6.1, with our own scripts for the search, the relaxations and the size correction", "known_error": "As it's run here, against 16 measured levels of s and p elements on a site (13 in Si or Ge), this method was 0.10 eV off on average, or 10% of the gap (42% at worst), and mostly too high, where guessing mid-gap is 31% off. That passed our mark. It gave no value for 2 more. The tests of the method as it's run here weren't blind: the calculation, and our rules for which values count, were refined after results on those cases had been seen, though nothing was fitted to them."}, "values": {"host_band_gap_eV": 2.37, "stable_charges": [0], "transition_levels": []}}}, "agreement": "The functionals r²SCAN, HSE06 and DD-RSH-CAM agree that this defect stays neutral, with no donor or acceptor level. These results aren't independent: the hybrids start from r²SCAN's structures and spins, or from each other's, and try no other charge, and r²SCAN takes HSE06's band edges.", "formation_energy_from_the_elements_in_mid_gap": {"about": "The guest comes from its element at 0 K, and any atom that it replaces returns to its own, so no compound limits their chemical potentials. The Fermi level is in the middle of HSE06's gap, and each method has its own lowest charge there. The elements have r²SCAN's structures and magnetic orders in each method, but for weak moments and moves worth under 0.05 eV, and any change that r²SCAN found in a larger supercell is added in each. Unless it's noted otherwise, the r²SCAN and rev-vdW-DF2 values are VASP's, shifted by our DFT code's difference from it on single points in r²SCAN. The HSE06 value comes from the same code and supercells as its levels, with no dispersion forces. The rev-vdW-DF2 value comes from single points in VASP on r²SCAN's structures and spins, at each charge within 0.5 eV of the lowest in r²SCAN. HSE06's and rev-vdW-DF2's formation energies haven't been checked against measurements. HSE06's value rests on elemental Sc, and a hybrid is poorly suited to a metal with partly filled d bands.", "r²SCAN": {"program": "VASP, shifted towards our DFT code", "charge": 0, "energy_eV": -0.57}, "HSE06": {"program": "our DFT code", "charge": 0, "energy_eV": -0.58, "by_charge_with_fermi_level_at_valence_band_top_eV": {"0": -0.58}}, "rev-vdW-DF2": {"program": "VASP, shifted towards our DFT code", "charge": 0, "energy_eV": -0.4}, "agreement": {"on_the_sign": "they agree", "spread_eV": 0.18, "spread_as_percent_of_the_mean_size": 35}}, "explaining_quantities": {"about": "These are for the first supercell, and the charges that came out stable, except those whose energy is only an estimate. Each functional relaxes from the last one's structure, and stops once it's predicted to gain under 8 meV more (16 in r²SCAN, after its first step), so distances may be a few hundredths of an Å off its own minimum, or still the last one's. One k-point can split bonds that should be equal, by as much as 6% for a soft centre in a narrow gap, and so a splitting of that size doesn't show a real distortion. A guest's move off its site may be false too. Orbitals are Kohn–Sham ones at the supercell's one k-point, which misses the band edges, and count from that functional's own valence-band top with no correction for the cell's charge, so they aren't transition levels. The nearest atoms needn't all be bonded.", "host_band_edges_on_r²SCAN's_structure_with_the_mean_potentials_aligned": {"r²SCAN": {"valence_band_top_eV": 0.0, "conduction_band_bottom_eV": 1.89}, "HSE06": {"valence_band_top_eV": -0.26, "conduction_band_bottom_eV": 2.03}}, "host_static_permittivity_in_r²SCAN_principal_values": [10.9, 10.9, 10.9], "r²SCAN": {"moments_and_shares": "within VASP's atomic spheres", "nearest_atoms_of_the_replaced_atom_Å": {"P": [2.36, 2.36, 2.36, 2.36]}, "by_charge": {"0": {"nearest_atoms_Å": {"P": [2.53, 2.53, 2.53, 2.53]}, "guest_off_its_site_Å": 0.02, "largest_move_of_a_host_atom_Å": 0.18, "the_cell's_moment_μB": 0, "highest_filled_orbital": {"eV": -0.59, "percent_on_the_guest": 8}, "lowest_empty_orbital": {"eV": 1.97, "percent_on_the_guest": 44}}}}, "HSE06": {"moments_and_shares": "Hirshfeld's and Voronoi's, in our DFT code", "nearest_atoms_of_the_replaced_atom_Å": {"P": [2.36, 2.36, 2.36, 2.36]}, "by_charge": {"0": {"nearest_atoms_Å": {"P": [2.5, 2.5, 2.51, 2.51]}, "guest_off_its_site_Å": 0.02, "largest_move_of_a_host_atom_Å": 0.15, "the_cell's_moment_μB": 0, "highest_filled_orbital": {"eV": -0.65, "percent_on_the_guest": 4}, "lowest_empty_orbital": {"eV": 2.44, "percent_on_the_guest": 14}}}}, "DD-RSH-CAM": {"moments_and_shares": "Hirshfeld's and Voronoi's, in our DFT code", "nearest_atoms_of_the_replaced_atom_Å": {"P": [2.37, 2.37, 2.37, 2.37]}, "by_charge": {"0": {"nearest_atoms_Å": {"P": [2.49, 2.49, 2.5, 2.5]}, "guest_off_its_site_Å": 0.02, "largest_move_of_a_host_atom_Å": 0.13, "the_cell's_moment_μB": 0, "highest_filled_orbital": {"eV": -0.64, "percent_on_the_guest": 3}, "lowest_empty_orbital": {"eV": 2.58, "percent_on_the_guest": 10}}}}}, "structure": {"host": {"relaxed_in": "r²SCAN", "relaxed_by": "our DFT code", "cell": {"a": 5.459}, "sites": [["Ga", "3c", 0, 0.5, 0.5], ["Al", "1a", 0, 0, 0], ["P", "4e", 0.25, 0.25, 0.25]], "starting_structure": "an ordered model of a disordered alloy, made by putting other elements into a structure from the Materials Project or the Crystallography Open Database and relaxing it with the learned potential PET-OMat"}, "defect_in_r²SCAN": {"supercell_vectors_Å": [[-5.459, -5.459, 5.459], [-5.459, 5.459, 5.459], [-5.459, 0.0, -10.919]], "the_16_nearest_atoms_from_the_guest_by_charge_Å": {"0": [["P", 1.47, 1.45, 1.46], ["P", -1.46, 1.44, -1.47], ["P", -1.45, -1.49, 1.44], ["P", 1.45, -1.48, -1.45], ["Ga", -2.75, -0.02, 2.74], ["Al", 0.01, 2.75, 2.75], ["Ga", -2.76, 2.75, -0.01], ["Al", -0.01, 2.74, -2.77], ["Ga", 2.76, -0.02, -2.76], ["Ga", 2.77, 2.75, -0.01], ["Ga", 2.77, -0.02, 2.76], ["Al", 0.01, -2.78, 2.75], ["Ga", -2.76, -0.02, -2.78], ["Ga", -2.75, -2.79, -0.01], ["Al", 0.0, -2.78, -2.76], ["Ga", 2.76, -2.79, -0.01]]}}}, "notes": {"on all the methods": ["Charges from +4 to −2 were calculated, in a supercell of 48 atoms whose images lie 9.5 Å apart. There, at one mean-value k-point, away from Γ, VASP relaxed 40 defect structures with PBEsol, and then, with r²SCAN, the best at each charge that the defect held. A relaxation stops, often at its first step in the second functional, once it is predicted to gain under 4 meV more in the first or 8 meV in the second (16 after its first step), and that gain is counted. One that runs out of steps may have up to 50 meV left. The size correction (after Kumagai and Oba) uses a static permittivity of 10.9. Of the structures in PBEsol, 8 began from random distortions, at charges of 0 and −1. Where PBEsol left other forms near the best there, the lowest few were relaxed in r²SCAN too. Last, one in PBEsol began from the best structure of a nearby charge. That stage found no clearly lower state that is counted.", "An electron that might trap itself beside it wasn't sought.", "Only the nearest neighbours are listed, so longer bonds may be left out.", "Every value leaves out spin–orbit coupling, which in r²SCAN narrows the host's gap by 0.02 eV (1%).", "The host was relaxed with its symmetry kept. On a coarser k-mesh that both codes took, VASP's gap with the supercell's PAW files differs from our DFT code's in HSE06 by +0.000 eV (+0.0%), and in DD-RSH-CAM by +0.007 eV (+0.3%).", "DD-RSH-CAM's share of exact exchange comes from the electronic permittivity in r²SCAN, and wasn't made self-consistent. Fitted to the screening in the random-phase approximation on r²SCAN's bands, its inverse range is 1.25 Å⁻¹.", "The search can still miss a lower structure. In 91 settled defects of a random sample, twelve further random starting structures at each charge that they held lowered the least energy at some Fermi level by over 0.1 eV in 11, in r²SCAN's first supercell. The median of those falls was 0.4 eV (17% of the gap), and the largest 1.9 eV. Counting unstable charges too, 27 of 424 states fell by over 0.1 eV. This record's values include no such further random structures.", "To scale any error here, 0.1 eV is 4.4% of this crystal's gap in HSE06. The tests and other runs of ours that the methods' notes cite mostly used earlier builds of the programs."], "on r²SCAN": ["Aligned by the mean electrostatic potential, HSE06's valence-band top lies 0.26 eV below r²SCAN's, and its conduction-band bottom 0.14 eV above r²SCAN's, whose gap is 1.89 eV with the supercell's settings. Unless it is said below, a deep level stays put while those edges move, so its depth changes by that edge's shift.", "With r²SCAN, VASP also relaxed the states that are stable or nearly so in a larger supercell, of 96 atoms whose images lie 13.4 Å apart, and corrected them likewise. That changed their energies by +0.01 eV at 0 and +0.01 eV at −1. The results include those changes, while the structures are the first cell's. Any other charge takes the change of the nearest one that was repeated. Counting from the valence-band top, the first cell alone gave no level in the gap.", "The defect is neutral at every Fermi level, with no level in the gap. No negative state was found to be stable in the gap (though the crossing (0/−1) lies only 0.19 eV inside the conduction band).", "At a charge of 0, it has 4 P at 2.53 Å, where Ga had 4 P at 2.36 Å.", "These energies put the crystal 3 meV per atom above its competing phases of other formulas, which is within the functional's error, so it is taken as level with them, which narrows the chemical potentials' range or fixes them.", "Where Sc has a partly filled d or f shell, its levels are less sure, since r²SCAN misplaces such a shell.", "With the Fermi level at the valence-band top, the formation energy is 6.13 eV at a charge of +4, 4.43 eV at +3 and 3.75 eV at +2. By these runs those charges are never stable, and in a larger cell the defect may not keep them.", "At a charge of −1 and −2, where it isn't stable, the last carriers may be the band's own, which only so small a cell holds near the defect.", "The chemical potentials rest on energies at 0 K in r²SCAN, by our DFT code, of the elements, the host and any competing phases, each relaxed within its symmetry and searched for lower magnetic states in small cells. Those phases were picked from lists of known and predicted crystals by earlier calculations and learned potentials' estimates, so one may have been missed. Unmeasured cells that seem to be only the host with a little of the guest weren't counted.", "The formation energy depends only on the difference between the two chemical potentials, and other pairs may give the same."], "on HSE06": ["Our DFT code then relaxed the perfect cell and six of the defect's structures in HSE06, on the same lattice. The perfect cell's atoms hardly moved. The valence-band top and the gap of 2.29 eV are HSE06's by our DFT code for the crystal's own cell, whose atoms were relaxed likewise, but on a k-mesh and with its symmetry kept. That hardly changed the gap.", "At each structure's end our DFT code searched for a lower electronic state, with the net spin free. The atoms were held in that search, so it can miss a state that is lower only once they have moved. For the states that count it found none more than 0.03 eV lower.", "With r²SCAN, VASP also relaxed the states that are stable or nearly so in a larger supercell, of 96 atoms whose images lie 13.4 Å apart, and corrected them likewise. That changed their energies by +0.01 eV at 0 and +0.01 eV at −1. HSE06 wasn't run in that cell, and its energies at those charges are given the same changes. Any other charge takes the change of the nearest one that was repeated.", "The defect is neutral at every Fermi level, with no level found in the gap. No positive state was found to be stable in the gap. No negative state was found to be stable in the gap (though the crossing (0/−1) lies only 0.14 eV inside the conduction band).", "Counting from the valence-band top, the study from r²SCAN's energies, in the same gap, has no level in the gap.", "At a charge of 0, it has 4 P at 2.50 Å, where Ga had 4 P at 2.36 Å.", "The defect's own relaxation in HSE06 gained 0.04 eV at +4, 0.02 eV at +3, 0.02 eV at +2, 0.01 eV at 0, 0.01 eV at −1 and 0.01 eV at −2.", "Where Sc has a partly filled d or f shell, its levels are less sure, since its starting structures and spins come from semilocal functionals, and a hybrid too can misplace such a shell."], "on DD-RSH-CAM": ["Our DFT code then relaxed the perfect cell and six of the defect's structures in DD-RSH-CAM, on the same lattice. The perfect cell's atoms moved by up to 0.01 Å, which gained 0.01 eV, and the defect's structures were given the same moves beforehand. The valence-band top and the gap of 2.38 eV are DD-RSH-CAM's by our DFT code for the crystal's own cell, whose atoms were relaxed likewise, but on a k-mesh and with its symmetry kept. That widened the gap by 0.01 eV. DD-RSH-CAM's share of exact exchange falls from 100% at short range to 11% at long range, which is the inverse of the crystal's electronic permittivity, and is half way between at 0.4 Å.", "At each structure's end our DFT code searched for a lower electronic state, with the net spin free. The atoms were held in that search, so it can miss a state that is lower only once they have moved. For the states that count it found none more than 0.03 eV lower.", "With r²SCAN, VASP also relaxed the states that are stable or nearly so in a larger supercell, of 96 atoms whose images lie 13.4 Å apart, and corrected them likewise. That changed their energies by +0.01 eV at 0 and +0.01 eV at −1. DD-RSH-CAM wasn't run in that cell, and its energies at those charges are given the same changes. Any other charge takes the change of the nearest one that was repeated.", "The defect is neutral at every Fermi level, with no level found in the gap. No positive state was found to be stable in the gap. No negative state was found to be stable in the gap (though the crossing (0/−1) lies only 0.10 eV inside the conduction band).", "Counting from the valence-band top, the study from r²SCAN's energies, in HSE06's gap of 2.3 eV, has no level in the gap.", "At a charge of 0, it has 4 P at 2.49 Å, where Ga had 4 P at 2.37 Å.", "The defect's own relaxation in DD-RSH-CAM gained 0.04 eV at +4, 0.03 eV at +3, 0.03 eV at +2, 0.01 eV at 0, 0.02 eV at −1 and 0.02 eV at −2.", "Where Sc has a partly filled d or f shell, its levels are less sure, since its starting structures and spins come from semilocal functionals, and a hybrid too can misplace such a shell."]}, "run_times": ["HSE06 single point, with a search for lower states, in our DFT code (48 atoms): 96 s on 8 vCPUs (AMD EPYC).", "HSE06 relaxation, with a search for lower states, in our DFT code, 7 runs (48 atoms): 35 to 339 s each on 8 vCPUs (AMD EPYC, Intel Xeon).", "HSE06 band edges of the host in our DFT code (8 atoms): 6 s on 16 vCPUs (AMD EPYC).", "HSE06 relaxation of the host's own cell in our DFT code (8 atoms): 9 s on 8 vCPUs (AMD EPYC).", "HSE06 band edges of the host in our DFT code (8 atoms): 7 s on 8 vCPUs (AMD EPYC).", "DD-RSH-CAM single point, with a search for lower states, in our DFT code (48 atoms): 88 s on 8 vCPUs (AMD EPYC).", "DD-RSH-CAM relaxation, with a search for lower states, in our DFT code, 7 runs (48 atoms): 55 to 584 s each on 8 vCPUs (AMD EPYC, Intel Xeon).", "DD-RSH-CAM band edges of the host in our DFT code (8 atoms): 7 s on 16 vCPUs (AMD EPYC).", "DD-RSH-CAM relaxation of the host's own cell in our DFT code (8 atoms): 35 s on 8 vCPUs (Intel Xeon).", "DD-RSH-CAM band edges of the host in our DFT code (8 atoms): 15 s on 8 vCPUs (AMD EPYC).", "HSE06 single point of a reference in our DFT code, 2 runs (2 to 4 atoms): 18 to 23 s each on 8 vCPUs (AMD EPYC).", "r²SCAN single point, with a search for lower states, in our DFT code, 2 runs (48 atoms): 34 to 35 s each on 8 vCPUs (Intel Xeon).", "r²SCAN single point of a reference in our DFT code, 2 runs (2 to 4 atoms): 6 to 7 s each on 8 vCPUs (AMD EPYC)."]}